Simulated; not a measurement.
{"formula": "Cu2ZnGeSe4", "space_group": "I-4", "property": "relaxed structure and ground state", "method": {"name": "LAK", "program": "VASP 6.6.1", "in_general": "The crystal is relaxed with density functional theory in VASP, a plane-wave PAW code, using LAK, a meta-GGA functional, with spin. DFT starts from a learned potential's guess (PET-MAD or PET-OMat) where that lies near the starting structure, and from the starting structure too where the guess goes far. A few collinear magnetic orders are tried wherever a moment survives, and the relaxation keeps the starting symmetry unless such an order lowers it. All this is at 0 K, for perfectly ordered crystals, without zero-point energy, spin–orbit coupling, a Hubbard U or long-range dispersion forces. VASP gives the energies, forces and stresses, and our own optimiser moves the atoms and the cell, with the stress corrected for the finite cutoff."}, "structure": {"cell": {"a": 5.708, "c": 11.281}, "sites": [["Cu", "2a", 0, 0, 0], ["Cu", "2c", 0, 0.5, 0.25], ["Zn", "2b", 0, 0, 0.5], ["Ge", "2d", 0, 0.5, 0.75], ["Se", "8g", 0.2492, 0.2441, 0.1259]], "relaxed_in": "LAK", "starting_structure": "a calculated one from the Open Quantum Materials Database", "before_relaxation": {"space_group": "I-4", "cell": {"a": 5.679, "c": 11.235}, "sites": [["Cu", "2a", 0, 0, 0], ["Cu", "2c", 0, 0.5, 0.25], ["Zn", "2b", 0, 0, 0.5], ["Ge", "2d", 0, 0.5, 0.75], ["Se", "8g", 0.2434, 0.2463, 0.1252]]}}, "values": {"volume_Å3_per_atom": 22.97, "density_g_per_cm3": 5.25, "formation_energy_eV_per_atom": -0.475, "band_gap_eV": 0.4, "least_direct_gap_eV": 0.4, "magnetic_order": "none"}, "notes_on_the_results": {"notes": ["Relaxed Cu₂ZnGeSe₄: space group I-4, 8 atoms in the primitive cell, 22.97 Å³ per atom, 5.25 g/cm³", "Neighbours: Cu1 has 4 Se at 2.45 Å [CuSe₄ tetrahedron]. Cu2 has 4 Se at 2.47 Å [CuSe₄ tetrahedron]. Zn has 4 Se at 2.49 Å [ZnSe₄ tetrahedron]. Ge has 4 Se at 2.44 Å [GeSe₄ tetrahedron]. Se has 1 Ge at 2.44 Å, 2 Cu at 2.45 and 2.47 Å and 1 Zn at 2.49 Å.", "Formation energy: −0.475 eV per atom, from fcc Cu (space group Fm-3m), hcp Zn (space group P6_3/mmc), Ge (space group Fd-3m) and trigonal Se (space group P3_121).", "Magnetism: no moments survive from a start with parallel spins.", "Band gap (LAK): 0.40 eV, direct, at Γ."]}, "run_times": {"this_calculation": ["The learned potential PET-MAD, first guess at the structure, which DFT may not use (8 atoms): 13 s on 4 vCPUs (AMD EPYC).", "VASP, LAK single point, 2 runs (8 atoms): 2.3 min (32 k-points, spin-polarised, light settings) and 3.2 min (128 k-points) on 4 vCPUs (AMD EPYC).", "The learned potential PET-OMat, finite-difference Hessian to precondition DFT's relaxation (8 atoms): 9 s on 4 vCPUs (Intel Xeon).", "VASP, LAK relaxation (8 atoms, 4×4×4 k-mesh, 4 steps): 3.4 min on 16 vCPUs (AMD EPYC).", "VASP, LAK single point with band energies (8 atoms, 128 k-points, bands at 103 k-points): 4.5 min on 16 vCPUs (AMD EPYC).", "Together these used 2.5 vCPU-hours."]}}